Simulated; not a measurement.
{"formula": "LaAg8Sn3", "space_group": "P3m1", "property": "Bader charges", "method": {"name": "r²SCAN, with Bader's analysis of the density", "program": "our DFT code", "known_error": "In our tests on over 100 crystals, our DFT code's and VASP's mean charges of an element differed by 0.01 e in the median, and by about 0.3 e at most, in perchlorates, where our DFT code's match a calculation with all the electrons."}, "notes": ["Sites are numbered by element in the order of the structure's list, and are given only where an element's atoms differ by 0.05 e or more.", "A Bader charge is not an oxidation state: in a salt it's usually smaller, and in an alloy it also counts how the atoms share the space.", "Our own script averages the atoms' charges, and gives any maximum of the density on a bond between two like atoms of a non-metal or metalloid to those atoms.", "Electrons between the atoms, as in an electride, count as an atom's unless the density has a maximum there.", "The values leave out spin–orbit coupling."], "values": {"mean_charges_e": {"La": 1.52, "Ag": -0.2, "Sn": 0.03}, "charges_of_unlike_sites_e": {"Ag1": -0.28, "Ag2": -0.12, "Ag3": -0.16, "Ag4": -0.24, "Sn1": 0.03, "Sn2": -0.17, "Sn3": 0.22}, "mean_basin_volumes_Å3": {"La": 22.3, "Ag": 19.2, "Sn": 25.6}}, "structure": {"cell": {"a": 5.615, "c": 9.242}, "sites": [["La", "1a", 0, 0, 0], ["Ag", "1b", "1/3", "2/3", 0.0677], ["Ag", "1b", "1/3", "2/3", 0.5654], ["Ag", "3d", 0.1645, 0.8355, 0.3217], ["Ag", "3d", 0.5019, 0.4981, 0.8113], ["Sn", "1a", 0, 0, 0.618], ["Sn", "1c", "2/3", "1/3", 0.1422], ["Sn", "1c", "2/3", "1/3", 0.5185]], "relaxed_in": "r²SCAN", "starting_structure": "a calculated one from the Alexandria database"}, "ground_state": {"method": "r²SCAN", "program": "our DFT code", "energy_above_hull_meV_per_atom": 149, "magnetic_order": "none"}, "run_times": {"this_property": ["Our DFT code, r²SCAN single point with Bader charges (12 atoms, 450 k-points): 2.1 min on 4 vCPUs (Intel Xeon)."]}}